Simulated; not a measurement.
{"formula": "C15H17FeI2N2O3", "space_group": "P-1", "property": "relaxed structure and formation energy", "method": {"name": "r²SCAN+rVV10", "program": "dft", "known_error": "On molecular and organic crystals with hydrogen in our tests, none with a Hubbard U, it put 14 formation energies 0.1 eV per atom below their measured enthalpies, and made volumes 5% too small, on average. Its competing phases and elements may have used any of our builds. Put on one zero, their energies agreed within 0.13 meV per atom in nine of ten, but about one magnetic run in fifty ended in another state."}, "notes": ["The values with spin–orbit coupling rest on a further run, with no atom moved and the spins started along c. All the others leave it out.", "The hull is built from a list of measured and predicted phases of these elements, in the same method. Most of those were relaxed by a learned potential and then loosely by DFT, which in a few left the potential's cell as it was.", "In our tests the cohesive energies of 22 transition metals missed by 0.4 eV per atom on average, and a compound carries its elements' errors in proportion.", "The formation energy leaves out zero-point energy, which matters with so much hydrogen, and in our tests those of compounds rich in N–H bonds lay 0.06 to 0.19 eV per atom below their measured enthalpies.", "The cohesive energy is relative to free atoms, and not to free molecules.", "An organic compound can lie far above the hull and still keep, since its bonds change only over high barriers.", "The groups are judged by their atoms' distances, and leave out bonds to metals.", "A label such as N1 counts that element's sites, in the structure's order.", "Our list of phases has no other structure of this formula, so none was compared.", "Without a U, the gap in r²SCAN+rVV10 of a compound with moments on an open d shell can be several times too narrow.", "r²SCAN+rVV10 can choose the wrong magnetic order, or give one to a crystal that really has none."], "caution": "Some of these results are doubtful; see the notes after them.", "structure": {"cell": {"a": 8.109, "b": 8.717, "c": 13.773, "alpha": 87.36, "beta": 85.82, "gamma": 63.4}, "sites": [["N", "2i", 0.0447, 0.2262, 0.4169], ["N", "2i", 0.0672, 0.431, 0.2671], ["H", "2i", 0.0121, 0.9883, 0.5954], ["H", "2i", 0.0601, 0.3326, 0.7997], ["H", "2i", 0.0668, 0.0482, 0.7469], ["H", "2i", 0.0784, 0.2111, 0.4883], ["H", "2i", 0.1256, 0.5698, 0.0421], ["H", "2i", 0.1901, 0.8022, 0.54], ["H", "2i", 0.1994, 0.6685, 0.3794], ["H", "2i", 0.2575, 0.0243, 0.3338], ["H", "2i", 0.3227, 0.1632, 0.3925], ["H", "2i", 0.364, 0.2631, 0.0303], ["H", "2i", 0.3574, 0.4551, 0.3487], ["H", "2i", 0.3603, 0.0035, 0.5828], ["H", "2i", 0.3784, 0.087, 0.6943], ["H", "2i", 0.3747, 0.5399, 0.4597], ["H", "2i", 0.4022, 0.0679, 0.1735], ["H", "2i", 0.399, 0.6452, 0.9419], ["H", "2i", 0.4346, 0.1673, 0.5829], ["Fe", "2i", 0.088, 0.4819, 0.5971], ["C", "2i", 0.0438, 0.536, 0.19], ["C", "2i", 0.0826, 0.8474, 0.5992], ["C", "2i", 0.1467, 0.4808, 0.1028], ["C", "2i", 0.1466, 0.9129, 0.7641], ["C", "2i", 0.1693, 0.7922, 0.6953], ["C", "2i", 0.1915, 0.2659, 0.2614], ["C", "2i", 0.2129, 0.1586, 0.3529], ["C", "2i", 0.2291, 0.8595, 0.8524], ["C", "2i", 0.2782, 0.3104, 0.0967], ["C", "2i", 0.2774, 0.614, 0.7128], ["C", "2i", 0.2772, 0.5385, 0.4094], ["C", "2i", 0.3001, 0.2013, 0.1765], ["C", "2i", 0.3382, 0.122, 0.6189], ["C", "2i", 0.335, 0.6866, 0.873], ["C", "2i", 0.3597, 0.5675, 0.803], ["O", "2i", 0.1538, 0.2446, 0.6155], ["O", "2i", 0.1579, 0.4773, 0.4569], ["O", "2i", 0.2971, 0.4999, 0.6487], ["I", "2i", 0.2106, 0.04, 0.9537], ["I", "2i", 0.4678, 0.6922, 0.1681]], "relaxed_in": "r²SCAN+rVV10", "before_relaxation": {"source": "a measured one from the Crystallography Open Database", "space_group": "P-1", "cell": {"a": 8.202, "b": 8.796, "c": 13.877, "alpha": 87.26, "beta": 85.85, "gamma": 63.46}, "sites": [["N", "2i", 0.0474, 0.2307, 0.4135], ["N", "2i", 0.0684, 0.4365, 0.2661], ["H", "2i", 0.0093, 0.9695, 0.5999], ["H", "2i", 0.044, 0.3427, 0.8047], ["H", "2i", 0.0749, 0.025, 0.7526], ["H", "2i", 0.084, 0.212, 0.4693], ["H", "2i", 0.1206, 0.5653, 0.0492], ["H", "2i", 0.1744, 0.8096, 0.549], ["H", "2i", 0.2157, 0.6486, 0.386], ["H", "2i", 0.2437, 0.0462, 0.3311], ["H", "2i", 0.3169, 0.1603, 0.3833], ["H", "2i", 0.3379, 0.2812, 0.035], ["H", "2i", 0.3511, 0.4557, 0.3598], ["H", "2i", 0.3551, 0.0222, 0.5875], ["H", "2i", 0.3639, 0.0975, 0.6887], ["H", "2i", 0.3653, 0.5317, 0.4597], ["H", "2i", 0.3781, 0.0937, 0.1682], ["H", "2i", 0.3926, 0.646, 0.9315], ["H", "2i", 0.4152, 0.1718, 0.5898], ["Fe", "2i", 0.0845, 0.4818, 0.5977], ["C", "2i", 0.0437, 0.5418, 0.1894], ["C", "2i", 0.0779, 0.844, 0.602], ["C", "2i", 0.1408, 0.4882, 0.1024], ["C", "2i", 0.146, 0.9072, 0.7655], ["C", "2i", 0.1654, 0.7881, 0.6975], ["C", "2i", 0.1901, 0.2718, 0.2582], ["C", "2i", 0.2137, 0.1639, 0.3488], ["C", "2i", 0.2308, 0.8535, 0.852], ["C", "2i", 0.2677, 0.3208, 0.094], ["C", "2i", 0.2731, 0.6118, 0.7145], ["C", "2i", 0.2815, 0.5331, 0.4124], ["C", "2i", 0.2923, 0.21, 0.173], ["C", "2i", 0.3355, 0.1253, 0.6208], ["C", "2i", 0.3362, 0.6823, 0.8718], ["C", "2i", 0.3577, 0.5648, 0.8025], ["O", "2i", 0.1523, 0.2464, 0.6155], ["O", "2i", 0.154, 0.4795, 0.4583], ["O", "2i", 0.2919, 0.4978, 0.6501], ["I", "2i", 0.2147, 0.0323, 0.9523], ["I", "2i", 0.4715, 0.6924, 0.1692]]}}, "values": {"formation_energy_eV_per_atom": -0.167, "energy_above_hull_meV_per_atom": 259, "cohesive_energy_eV_per_atom": 4.7, "band_gap_eV": 1.61, "gap_is_direct": false, "least_direct_gap_eV": 1.63, "density_g_per_cm3": 2.23, "volume_Å3_per_atom": 10.85, "magnetic_order": "antiferromagnetic", "kind_of_order_is_decided_in_this_method": true, "net_moment_μB_per_formula_unit": 0.0, "formation_energy_with_spin_orbit_eV_per_atom": -0.166, "band_gap_with_spin_orbit_eV": 1.61, "covalent_groups_of_non_metals_per_formula_unit": {"C13H11I2N2O": 1, "CH3O": 2}, "dimensions_of_bonding": 0, "is_polar": false, "nearest_neighbours_Å": {"N–H": 1.03, "H–C": 1.08, "C–O": 1.31, "N–C": 1.34, "C–C": 1.38, "Fe–O": 1.9, "C–I": 2.1}, "neighbours": {"N1": "1 H at 1.03 Å, 2 C at 1.46 and 1.47 Å (C–N–C 114°) and 1 Fe at 2.28 Å", "N2": "2 C at 1.34 Å (120° apart) and 1 Fe at 2.14 Å", "H1, H2, H3, H5, H6, H7, H8, H9, H10, H11, H12, H13, H14, H15, H16 and H17": "1 C at 1.08 to 1.10 Å", "H4": "1 N at 1.03 Å, facing 1 O at 1.97 Å (N–H···O 163°)", "Fe": "4 O at 1.90 to 2.05 Å and 2 N at 2.14 and 2.28 Å [FeO₄N₂ octahedron, angles 76 to 102°]", "C1": "1 H at 1.08 Å, 1 N at 1.34 Å and 1 C at 1.38 Å (N–C–C 122°)", "C2 and C7": "2 H at 1.09 to 1.10 Å (107 to 108° apart), 1 N at 1.46 to 1.47 Å and 1 C at 1.50 to 1.51 Å (N–C–C 112°)", "C3, C4, C9, C12 and C14": "1 H at 1.08 to 1.09 Å and 2 C at 1.38 to 1.39 Å (C–C–C 118 to 120°)", "C5": "3 C (1 at 1.39, 1 at 1.42 and 1 at 1.50 Å)", "C6": "1 N at 1.34 Å and 2 C at 1.39 and 1.51 Å", "C8 and C15": "2 C at 1.39 to 1.41 Å (121 to 123° apart) and 1 I at 2.10 Å", "C10": "1 O at 1.31 Å and 2 C at 1.41 and 1.42 Å", "C11 and C13": "3 H at 1.09 to 1.10 Å and 1 O at 1.40 to 1.41 Å", "O1 and O3": "1 C at 1.31 to 1.40 Å and 1 Fe at 1.90 to 1.96 Å (C–O–Fe 122 to 123°)", "O2": "1 C at 1.41 Å and 2 Fe at 1.97 and 2.05 Å", "I1 and I2": "1 C at 2.10 Å"}, "shortest_distances_of_other_pairs_Å": {"Fe–Fe": 3.06}, "lowest_mixture_of_other_formulas": [{"formula": "C", "share_of_atoms": 0.34}, {"formula": "NH4I", "space_group": "P4/nmm", "share_of_atoms": 0.3, "formation_energy_eV_per_atom": -0.499, "structure_is_from": "the Materials Project"}, {"formula": "CH4", "space_group": "I-43m", "share_of_atoms": 0.177, "formation_energy_eV_per_atom": -0.258, "structure_is_from": "the Materials Project"}, {"formula": "H2O", "space_group": "R-3", "share_of_atoms": 0.125, "formation_energy_eV_per_atom": -1.067, "structure_is_from": "the Materials Project"}, {"formula": "Fe3O4", "space_group": "Fd-3m", "share_of_atoms": 0.058, "formation_energy_eV_per_atom": -1.677, "structure_is_from": "the Materials Project"}], "energy_above_that_mixture_meV_per_atom": 259}, "measured": ["Measured at 100 K: a = 8.202 Å, b = 8.796 Å, c = 13.877 Å, α = 87.26°, β = 85.85° and γ = 63.46° (Inorganic Chemistry, 2011; COD 4326061). The relaxed volume is 2.8% smaller. In the measured cell, the relaxed fractional coordinates put every atom but H within 0.11 Å of its measured place, and every H within 0.27 Å. A measured place of H is often rough, above all where it was found with X-rays, which hardly see H and put it too near the atom that it is bonded to."], "notes_on_the_results": {"notes": ["DFT reaches this structure both by itself and after a learned potential has taken the relaxation's first steps. No distortion of lower symmetry was looked for, except any that an order of spins or orbitals brings, so the crystal may be unstable against one.", "Some of its opposed spins lie within one molecule or ion, so they may only be paired there, with no long-range order.", "Through its 2 N and 4 O, Fe shares an edge with 1 Fe. That count leaves out C and I.", "The strongest bonds, judged by their lengths, form separate Fe₂C₃₀O₆N₄H₃₄I₄ groups, and the shortest contact between those is H–H at 2.20 Å. Between atoms other than H it is C–C at 3.21 Å.", "The formation energy is relative to N₂ molecules, H₂ molecules, ferromagnetic bcc Fe, graphite, O₂ molecules and solid I₂.", "The band gap is indirect, from the zone-boundary point k = (0, 0, 0.5) to the zone-boundary point k = (0.5, 0, 0.5). The least direct gap lies at the zone-boundary point k = (0, 0, 0.5). Here k is in the reciprocal axes of the conventional cell."]}, "run_times": {"relaxation_and_ground_state": ["The learned potential PET-OMat, first guess at the structure, which DFT may not use (80 atoms): 45 s on 4 vCPUs (AMD EPYC).", "r²SCAN+rVV10 single point, 25 runs: from 11 s (80 atoms, 12 k-points, light settings) to 48 s (160 atoms, 6 k-points, spin-polarised, light settings) on 16 vCPUs (Intel Xeon), summing to 12 min.", "r²SCAN+rVV10 relaxation, 8 runs (80 atoms): from 26 s (12 k-points, spin-polarised, 2 steps) to 3.8 min (12 k-points, spin-polarised, 14 steps) on 16 vCPUs (Intel Xeon), summing to 14 min.", "r²SCAN+rVV10 single point with band energies, 3 runs (80 atoms, spin-polarised): from 49 s (12 k-points, bands at 11 k-points) to 4.2 min (60 k-points, bands at 67 k-points) on 16 vCPUs (Intel Xeon), summing to 8.6 min.", "r²SCAN+rVV10+SOC single point with band energies (80 atoms, 12 k-points, bands at 11 k-points): 2.8 min on 16 vCPUs (Intel Xeon).", "Together these used 10 vCPU-hours."]}}